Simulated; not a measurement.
{"formula": "Fe2MnGa", "space_group": "P4/mmm", "property": "magnetic ground state among collinear orders", "method": {"name": "r²SCAN", "program": "dft", "known_error": "On metals of V to Ni other than oxides and halides in our tests, it told rightly whether a magnet has a net moment or is an antiferromagnet in 82 of 96, made strong magnets' net moments 14% too large on average, and gave moments to 13 of 22 that have no magnetic order. Its competing phases and elements may have used one too. Put on one zero, their energies agreed within 0.13 meV per atom in nine of ten, but about one magnetic run in fifty ended in another state."}, "notes": ["The moments are spins alone, and a site's is that within a sphere whose radius is about 0.4 of its atom's shortest bond.", "Moments that are too large can reverse the polarisation's sign, as they do in iron.", "r²SCAN puts the magnetic metals Cr, Fe and Co too low in energy beside many of their compounds, so one that has been made can seem unstable, most of all where that element is among its competing phases.", "In our tests r²SCAN made most magnetic metals' net moments too large, a few by over half. A weak moment can be several times too large, and even a large one may not be real."], "caution": "Some of these results are doubtful; see the notes after them.", "structure": {"cell": {"a": 3.588, "c": 3.919}, "sites": [["Fe", "2e", 0, 0.5, 0.5], ["Mn", "1a", 0, 0, 0], ["Ga", "1c", 0.5, 0.5, 0]], "relaxed_in": "r²SCAN", "starting_structure": "a calculated one from the Open Quantum Materials Database"}, "values": {"magnetic_order": "ferromagnetic", "kind_of_order_is_decided_in_this_method": true, "net_moment_μB_per_formula_unit": 8.15, "magnetisation_T": 1.88, "site_moments_μB": {"Fe": 2.67, "Mn": 3.16, "Ga": -0.15}, "spin_polarisation_at_fermi_level_percent": -68, "list_of_orders": [{"order": "parallel spins", "energy_meV_per_magnetic_atom": 0}, {"order": "spins opposed in none of the Fe–Fe pairs at 2.54 Å and half of the Fe–Mn pairs at 2.66 Å", "energy_meV_per_magnetic_atom": 34}, {"order": "spins opposed in half of the Fe–Fe pairs at 2.54 Å and 1/4 of the Fe–Mn pairs at 2.66 Å", "energy_meV_per_magnetic_atom": 118}, {"order": "Fe opposed to Mn (spins opposed in none of the Fe–Fe pairs at 2.54 Å and all of the Fe–Mn pairs at 2.66 Å)", "energy_meV_per_magnetic_atom": 171}, {"order": "spins opposed in all of the Fe–Fe pairs at 2.54 Å and half of the Fe–Mn pairs at 2.66 Å", "energy_meV_per_magnetic_atom": 292}]}, "ground_state": {"method": "r²SCAN", "program": "dft", "energy_above_hull_meV_per_atom": 30}, "notes_on_the_results": {"notes": ["By their coarse meshes of k-points, the list's energies can be several meV off.", "The polarisation is averaged over about 0.1 eV, and is negative since it favours the minority spin.", "This is the lowest state found from nine collinear starts. The list's distances and energies, per Fe or Mn atom, are from rougher runs with fewer k-points, on the structure relaxed from parallel spins. With the two compared states relaxed and with the full k-points, the best other state lies 29 meV per Fe or Mn atom higher. The list leaves out further states, from +237 up."]}}